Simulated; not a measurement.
{"formula": "CsRbPtH2", "space_group": "R3m", "property": "point defect", "of": {"defect": "H vacancy", "site": ["H", "3a", 0, 0, 0.8348]}, "method": {"name": "DD-RSH-CAM supercell at one k-point, with the atoms held where r²SCAN+rVV10 left them after a search in PBEsol, and corrected for its size", "program": "VASP 6.6.1, with our DFT code for the band gap and the permittivities, and pydefect 0.10.1 for the correction"}, "notes": ["Charges from +3 to −1 were calculated, in a supercell of 50 atoms whose images lie 10.7 Å apart. There, at one mean-value k-point, away from Γ, VASP relaxed eleven defect structures with PBEsol, and then, with r²SCAN+rVV10, the best at each charge that the defect held. A relaxation stops, often at its first step in the second functional, once it is predicted to gain under 4 meV more in the first or 8 meV in the second, and that gain is counted. One that runs out of steps may have up to 50 meV left. The size correction (after Kumagai and Oba) uses a static permittivity of 5.5 to 5.9 by axis. Of two sites it is on the one that is lowest at a charge of +1, by 0.09 eV in PBEsol. Its other charges were started only there, and on another site its levels may differ.", "Only the nearest neighbours are listed, so longer bonds may be left out.", "The remaining notes are on the crystal's structure and ground state.", "The gap in r²SCAN+rVV10 is typically 20 to 30% too narrow, by our tests.", "With spin–orbit coupling a gap in r²SCAN+rVV10 is usually too narrow, so it needn't be nearer the real one than the gap without."], "values": {"host_band_gap_eV": 4.41, "stable_charges": [1, 0, -1], "transition_levels": [{"charges": "+1/0", "above_valence_band_eV": 2.13, "below_conduction_band_eV": 2.28}, {"charges": "0/-1", "above_valence_band_eV": 3.96, "below_conduction_band_eV": 0.46}]}, "structure": {"cell": {"a": 5.33, "c": 17.868}, "sites": [["Cs", "3a", 0, 0, 0], ["Rb", "3a", 0, 0, 0.4905], ["Pt", "3a", 0, 0, 0.7427], ["H", "3a", 0, 0, 0.6494], ["H", "3a", 0, 0, 0.8348]], "relaxed_in": "r²SCAN+rVV10", "starting_structure": "a calculated one from the Open Quantum Materials Database"}, "ground_state": {"method": "r²SCAN+rVV10", "program": "our DFT code", "energy_above_hull_meV_per_atom": 24, "magnetic_order": "none"}, "notes_on_the_results": {"notes": ["VASP then ran DD-RSH-CAM on three of the defect's structures and on the perfect cell, with the atoms held. Those are the states that were stable in r²SCAN or might become so, and the hybrid hasn't tested any other charge. The valence-band top is the perfect cell's highest level, moved by r²SCAN's step from its k-point to the true top, and the gap of 4.4 eV is DD-RSH-CAM's by our DFT code. These values leave out spin–orbit coupling, which narrows the ground state's gap by 0.45 eV. DD-RSH-CAM's share of exact exchange falls from 100% at short range to 31% at long range, which is the inverse of the crystal's electronic permittivity, and is half way between at 0.4 Å. Where a band edge is made of d levels whose shell isn't full, DD-RSH-CAM's gap can be far too wide: by 1 to 3 eV in the monoxides from MnO to NiO (Liu et al., 2020, J. Phys.: Condens. Matter 32, 015502). In our tests it is 0.7 eV too wide in TiO₂, whose shell is empty, and in LiCoO₂, whose cobalt has no moment, it is 6.5 eV where HSE06 gives 4.2.", "As the Fermi level rises through the gap, the defect's charge goes from +1 to 0, then −1. (+1/0) lies 2.13 eV above the valence-band top and 2.28 eV below the conduction-band bottom. (0/−1) lies 3.96 eV above the valence-band top and 0.46 eV below the conduction-band bottom.", "Counting from the valence-band top, the study from r²SCAN+rVV10's energies, in HSE06's gap of 3.2 eV, has (+1/0) at 1.23 eV; (0/−1) at 2.96 eV. That puts (+1/0) 2.00 eV and (0/−1) 0.27 eV below HSE06's conduction-band bottom.", "At a charge of +1, one H atom nearby moves 1.5 Å, to lie between two empty sites, and then has 1 Pt at 1.55 Å. At a charge of 0, with one unpaired electron and 67% of the atoms' spin on one Pt, its nearest Pt (at first 1.65 Å away) moves about 0.15 Å inwards. At a charge of −1, its nearest Pt (at first 1.65 Å away) moves by under 0.05 Å on average."], "on_the_method": {"known_error": "This sort of defect wasn't checked systematically, but donors' levels deeper than 0.1 eV were 0.4 eV from measured ones on average, and anion vacancies' 0.2 eV."}}, "run_times": {"this_property": ["Our DFT code, r²SCAN DFPT permittivity and Born charges with their ground state (5 atoms, 100 k-points, further k-points of its own for the field's response): 22 s on 4 vCPUs (Intel Xeon).", "Our DFT code, RPA@r²SCAN dielectric matrix at one q-point with its ground state (5 atoms, 4 k-points, 1,315 empty bands, 150 eV screening cutoff): 11 s on 16 vCPUs (Intel Xeon).", "Our DFT code, DD-RSH-CAM single point (5 atoms, 108 k-points): 59 s on 16 vCPUs (Intel Xeon).", "Our DFT code, DD-RSH-CAM's screened stand-in single point with band energies, 2 runs (5 atoms, 108 k-points): 49 s (bands at 1 k-point) and 58 s (bands at 2 k-points) on 16 vCPUs (Intel Xeon).", "Our DFT code, r²SCAN single point, 2 runs (5 atoms): 4 s (108 k-points) and 7 s (245 k-points) on 4 vCPUs (AMD EPYC).", "Our DFT code, r²SCAN single point with band energies, 4 runs (5 atoms): from 4 s (196 k-points, bands at 4 k-points) to 8 s (108 k-points, bands at 38 k-points) on 4 vCPUs (AMD EPYC), summing to 27 s.", "Our DFT code, HSE06 single point with band energies, 2 runs (5 atoms, 108 k-points): 18 s (bands at 1 k-point) and 50 s (bands at 2 k-points) on 16 vCPUs.", "Our DFT code, r²SCAN DFPT Γ-point phonons, permittivity and Born charges with their ground state (5 atoms, 100 k-points, further k-points of its own for the field's response): 19 s on 4 vCPUs (AMD EPYC).", "pydefect, finite-size charge corrections, 12 runs: 1 to 3 s each on 4 vCPUs, summing to 26 s.", "Its runs, timed or not, include those on the perfect crystal, and the semilocal search for the defect's structures."]}}